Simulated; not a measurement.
{"formula": "Cs2VCl6", "space_group": "I4/mmm", "property": "magnetic ordering temperature, exchange couplings and magnons", "method": {"name": "r²SCAN+U+rVV10 (U = 1 eV on V) fit to collinear orders' energies, with a classical Monte Carlo", "program": "The DFT code and UppASD 6.0.2", "known_error": "On oxides and fluorides with a U it was mostly too low, and came within a quarter of the measured ordering temperature for 7 of 9 in our first test but only 1 of 11 in a second, where it gave 0.1 to 2 times the measured one, and it was far too high for a ferromagnetic iodide."}, "notes": ["These values belong to the calculated collinear order, which may well not be the real one, and another order would have others.", "The couplings are from the energies of collinear orders, with the relaxed crystal held. 10 runs were made, in cells of up to 36 atoms. The k-meshes have 12 to 24 points.", "The Curie–Weiss temperature is much rougher than an ordering temperature, and can have the wrong sign where couplings compete.", "A coupling's neighbours are the number of such pairs that an atom of its first site has, on average.", "With the same couplings, quantum spins S would have mean-field and Curie–Weiss temperatures (S + 1)/S times as large as these classical ones.", "With a U the couplings and magnons may still be too strong. Classical spins order too low, which can hide that in the temperature.", "The remaining notes are on the crystal's structure and ground state.", "In our tests on five chlorides and bromides, the gap in r²SCAN with a U was up to 1.5 eV too narrow.", "r²SCAN+U+rVV10 can choose the wrong magnetic order, or give one to a crystal that really has none.", "A U can give moments to a compound with one d electron that really has none, as it does the metal SrVO₃, and VO₂, whose ions really pair."], "caution": "Some of these results are doubtful; see the notes after them.", "structure": {"cell": {"a": 7.104, "c": 10.243}, "sites": [["Cs", "4d", 0, 0.5, 0.25], ["V", "2a", 0, 0, 0], ["Cl", "4e", 0, 0, 0.2285], ["Cl", "8h", 0.2304, 0.2304, 0]], "relaxed_in": "r²SCAN+U+rVV10 (U = 1 eV on V)", "starting_structure": "a calculated one from the Open Quantum Materials Database"}, "values": {"curie_temperature_K": 1.5, "mean_field_temperature_K": 2.1, "curie_weiss_temperature_K": 2.1, "model_keeps_the_order": true, "magnon_bandwidth_meV": 2.7, "spin_wave_stiffness_meV_Å2": 7.8, "exchange_stiffness_pJ_per_m": 0.01, "mean_spins_with_what_they_induce_μB": {"V": 1.0}, "chief_couplings": [{"pair": "V–V", "distance_Å": 7.1, "neighbours": 4, "J_meV": -0.03}, {"pair": "V–V", "distance_Å": 7.17, "neighbours": 8, "J_meV": 0.08}]}, "measured": ["Measured on Cs2VCl6 (Fm-3m): Curie-Weiss temperature -138 K (Curie-Weiss fit to susceptibility)."], "ground_state": {"method": "r²SCAN+U+rVV10", "program": "dft", "energy_above_hull_meV_per_atom": 0, "magnetic_order": "ferromagnetic", "kind_of_order_is_decided_in_this_method": false}, "notes_on_the_results": {"notes": ["They are fitted to E = −Σ J e·e over pairs of unit vectors, so a positive J favours parallel spins. There are 2 couplings, out to 7.2 Å, which take in those of longer bonds. The fit misses the energies by 0.02 meV per spin, where those energies span 0.70 meV per spin. So large a misfit could hide weak couplings that matter, so the results are rough.", "All of one atom's couplings add up to: V +0.54 meV.", "In the model this order is stable against every small turn, so no spiral, canting or other order lies lower.", "The magnons are from linear spin-wave theory without anisotropy. Their stiffness is the geometric mean of three principal values that run from 5.2 to 18 meV Å².", "The remaining notes are on the crystal's structure and ground state.", "The magnetic order is undecided, since the lowest states are too close to rank with confidence. The spins lie 7.1 Å or more apart and hardly couple, so they would be paramagnetic at all but the lowest temperatures.", "The gap depends on the order: in r²SCAN+U+rVV10 and on the same k-points, another state, with opposed spins and no net moment, has a gap that is 0.22 eV wider."]}, "run_times": {"this_property": ["r²SCAN+U+rVV10 single point, 8 runs (spin-polarised): from 6 s (18 atoms, 24 k-points) to 28 s (36 atoms, 12 k-points) on 16 vCPUs (Intel Xeon), summing to 2.2 min.", "r²SCAN+U+rVV10 single point, 2 runs (18 atoms, 24 k-points, spin-polarised): 32 to 37 s each on 4 vCPUs (Intel Xeon).", "UppASD, classical Heisenberg Monte Carlo temperature scan with the model's ground state and spin waves (1 spin and 6 couplings per cell, supercells of some thousands of spins): 15 s on 16 vCPUs (Intel Xeon).", "Together these used 45 vCPU-minutes."]}}